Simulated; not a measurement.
{"formula": "PdSi3P2", "space_group": "P1", "property": "second-order optical susceptibility", "method": {"name": "r²SCAN perturbation theory to third order, for the electrons at low frequency with the ions held", "program": "The DFT code, with our own scripts for the figures over directions", "known_error": "The error of these figures isn't known, since our tests against measurement counted no such run."}, "notes": ["The response has local fields but no excitons, and keeps r²SCAN's own gap, which is about 0.3 eV on its k-mesh, though a mesh can miss the band edges."], "caution": "Some of these results are doubtful; see the notes after them.", "values": {"powder_d_pm_per_V": null, "largest_d_with_pump_and_harmonic_polarised_alike_pm_per_V": null}, "structure": {"cell": {"a": 4.85, "b": 5.545, "c": 8.098, "alpha": 91.87, "beta": 93.23, "gamma": 108.1}, "sites": [["Pd", "1a", 0, 0, 0], ["Pd", "1a", 0.1436, 0.2787, 0.4409], ["Si", "1a", 0.2051, 0.736, 0.8371], ["Si", "1a", 0.32, 0.0296, 0.2464], ["Si", "1a", 0.4994, 0.3067, 0.6749], ["Si", "1a", 0.7111, 0.6155, 0.111], ["Si", "1a", 0.8085, 0.2443, 0.1962], ["Si", "1a", 0.8124, 0.8882, 0.5132], ["P", "1a", 0.3404, 0.4058, 0.921], ["P", "1a", 0.4399, 0.6766, 0.3257], ["P", "1a", 0.6425, 0.9798, 0.7578], ["P", "1a", 0.9401, 0.5543, 0.6038]], "relaxed_in": "r²SCAN", "starting_structure": "a calculated one from the Alexandria database"}, "ground_state": {"method": "r²SCAN", "program": "dft", "energy_above_hull_meV_per_atom": 7, "magnetic_order": "none"}, "notes_on_the_results": {"notes": ["This run failed a check, so its figures are only in these notes, as calculated, and aren't given as values. In r²SCAN the gap is only 0.11 eV, under our limit of 0.3 eV, below which a response of third order may be far off.", "d = χ⁽²⁾/2 in pm/V, with x along a and y in the plane of a and b: d₁₆ = −239, d₁₄ = +140, d₁₂ = −139, d₃₂ = +113, d₂₂ = −107, d₃₃ = −93.3, d₁₁ = +73.7, d₂₃ = −28.7, d₃₁ = +22.0, d₁₃ = +10.6, and symmetry gives the rest.", "Kurtz and Perry's root mean square over orientations, as for a powder, is 241 pm/V. With the pump and its harmonic polarised alike, d reaches 537 pm/V, at θ = 70° from z and φ = −131° from x.", "The electrons' refractive index at low frequency is 4.328 for light polarised at θ = 75° from z and φ = −142° from x; 4.547 at θ = 46° from z and φ = −37° from x; 4.715 at θ = 48° from z and φ = 114° from x (x lies along a, and z is normal to a and b). Miller's ratio, the powder's d over the cube of the mean susceptibility of 19.5, is 0.032 pm/V. The run bounds its own numerical error at 1.61 pm/V in an entry of d.", "The remaining notes are on the crystal's structure and ground state.", "In r²SCAN, a gap as narrow as this crystal's is often half the real one, or less."]}, "run_times": {"this_property": ["r²SCAN DFPT Raman tensors and χ⁽²⁾ with their ground state (12 atoms, 60 k-points, 360-point k-mesh for the density and further k-points of its own for the field's response): 27 min on 16 vCPUs (AMD EPYC)."]}}